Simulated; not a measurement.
{"property": "XPS core-level shifts at a defect", "host": "α-quartz SiO₂", "formula": "SiO2", "space_group": "P3_221", "defect": "Sb on a site of Si", "symbol": "Sb_Si(-1)", "charge": -1, "series": ["Core-level shifts of Sb in α-quartz SiO₂", "Core-level shifts of the host's atoms around a guest on a site of Si in α-quartz SiO₂"], "method": "Every value is calculated by DFT, and not measured, in the plane-wave PAW program VASP 6.6.1. The cell has 144 sites, on a lattice from r²SCAN in our DFT code, with one mean-value k-point, a cutoff of 410 eV and the PAW files O, Sb_d_GW and Si_GW. The start is the lowest state of this charge in an earlier search of many sites, shapes and spins, in r²SCAN and HSE06. Its relaxation is in the meta-GGA r²SCAN, as a closed shell. That state's bonds, charges and core levels are used to choose at most three atoms, within 5.5 Å of the defect. On that structure, r²SCAN, the screened hybrid HSE06 and the GGA PBEsol give each one's binding energy as the difference of two total energies (ΔSCF), without and with a whole core hole. Its electron leaves the cell, the valence electrons relax, and the atoms and the other core electrons are held. The hole has no spin, and there is no spin–orbit coupling. Such an energy holds a constant of the PAW file, so only its shift is given, from a reference in the same supercell. Our own code aligns each cell with the perfect one by its far atoms' core levels, and takes out the potential of a charged defect's images, as Kumagai and Oba's point charges (Phys. Rev. B 89, 195205) in the crystal's calculated static permittivity. Bader charges are from critic2, with the smooth valence density summed in the whole density's basins, so they can differ from all-electron ones. The warm-ups start from neutral atoms' density, which in a charged cell draws a harmless warning from VASP's mixer (BRMIX).", "definitions": "A positive shift is to a higher binding energy. It's that between two peaks of one sample, with one Fermi level, in the limit of few defects. A defect that moves the Fermi level also moves all the peaks together, which isn't counted. A charged defect's own potential is counted, with no screening by free carriers or by a nearby defect of the other sign. The initial-state part is from the Kohn–Sham core level in the ground state, and the screening part is the rest, which is negative where the electrons screen the hole better than at the reference. The final state is the one that an SCF with a closed shell reached, and there are no satellites, widths or intensities. Few atoms lie beside a dilute defect, so a shift doesn't show that its peak could be seen. A small v is a vacancy.", "lab_check": "This method missed its lab check, whose mark was a mean miss of 25%. On 36 shifts of a host's atom with one or two known bonds changed, r²SCAN's mean miss was 0.63 eV, or 56% of the measured shifts' mean size (59% in HSE06 and 52% in PBEsol). Of the 34 that were measured at 0.3 eV or more, it gave 33 the right sign and 1 almost no shift, but it gave the smaller shift of Si–H in silicon the wrong sign. All are lines of O, C, Si, Ge or As, so no metal's line was checked, and none was measured at a lone defect in a bulk crystal. They are of the same bond at a surface, at an interface or in a film, where its strain, screening and charge differ. Our shift was too large in 13 of the 14 where our defect was charged (mostly O–H), and too small in 15 of the 22 where it was neutral. On 6 shifts between two forms of a guest, mostly in heavily doped or implanted samples, r²SCAN's mean miss was 2.55 eV (89%), with every sign right. Most of that miss is from two shifts in SiO₂ between forms of opposite charge, which it made about 2.5 times too large.", "known_error": "In our tests in r²SCAN, a cell about twice as large moved 35 shifts at 16 charged defects by a mean 0.02 eV (1.5% of their mean size) and at most 0.08, and 12 shifts at 6 neutral ones by a mean 0.04 eV (6%) and at most 0.15, at a deep defect in silicon. A cutoff of 600 eV with harder PAW files for the light elements moved 20 shifts by a mean 0.01 eV (0.7%). Like atoms' core levels in the perfect cells differ by up to 0.04 eV, and mostly by under 0.01, so a shift of under 0.1 eV means little. Searching 47 defects again, with three times the random moves, found a state that was over 0.1 eV lower at 5 of their 154 stable charges (3%), all in oxides.", "lines": [{"line": "Sb 3d", "atom": "Sb1", "which": "the defect's own Sb", "neighbours_in_r²SCAN": "4 O at 1.98 to 2.09 Å", "Bader_charge_in_r²SCAN_e": 2.03, "against": "the line of Sb_Si(+1) in the same crystal", "note": "With the hole in the reference the lowest empty level lies only 0.12 eV in PBEsol above the highest filled one, at this k-point, and the far atoms feel only part of the charge that they do of a hole in the perfect crystal (66% in PBEsol). So some charge may have fallen towards that hole, or another final state may lie close by, and this shift is less sure.", "shift_eV": {"r²SCAN": -4.81, "HSE06": -4.95, "PBEsol": -4.54}, "agreement_between_methods": "The three methods agree on the sign. They span 0.41 eV, or 9% of their mean size.", "parts_in_r²SCAN_eV": {"initial_state": -4.89, "screening": 0.08}, "alignment_and_images_included_in_r²SCAN_eV": -1.46, "reference_sites_in_r²SCAN": [{"neighbours": "4 O at 1.85 to 1.86 Å", "Bader_charge_e": 3.0}]}, {"line": "O 1s", "atom": "O2", "which": "the O whose bonds the defect changes most, or one of several such, which is on or near a site of its own, 2.0 Å from the nearest part of the defect", "neighbours_in_r²SCAN": "1 Si at 1.59 Å and 1 Sb at 1.98 Å", "Bader_charge_in_r²SCAN_e": -1.47, "against": "the line of O in the perfect crystal", "shift_eV": {"r²SCAN": -2.35, "HSE06": -2.36, "PBEsol": -2.3}, "agreement_between_methods": "The three methods agree on the sign. They span 0.06 eV, or 3% of their mean size.", "parts_in_r²SCAN_eV": {"initial_state": -1.68, "screening": -0.67}, "alignment_and_images_included_in_r²SCAN_eV": -0.66, "reference_sites_in_r²SCAN": [{"neighbours": "2 Si at 1.61 to 1.62 Å", "Bader_charge_e": -1.62}]}, {"line": "O 1s", "atom": "O4", "which": "of the O at and around the defect, the one with the largest initial-state shift, which is on or near a site of its own, 2.1 Å from the nearest part of the defect", "neighbours_in_r²SCAN": "1 Si at 1.58 Å and 1 Sb at 2.08 Å", "Bader_charge_in_r²SCAN_e": -1.5, "against": "the line of O in the perfect crystal", "shift_eV": {"r²SCAN": -3.19, "HSE06": -3.2, "PBEsol": -3.06}, "agreement_between_methods": "The three methods agree on the sign. They span 0.14 eV, or 4% of their mean size.", "parts_in_r²SCAN_eV": {"initial_state": -2.36, "screening": -0.83}, "alignment_and_images_included_in_r²SCAN_eV": -0.66, "reference_sites_in_r²SCAN": [{"neighbours": "2 Si at 1.61 to 1.62 Å", "Bader_charge_e": -1.62}]}], "structure_in_r²SCAN": {"shape": "One Sb lies 0.60 Å from a 4-fold site of Si, with 4 O at 1.98 to 2.09 Å.", "largest_force_eV_per_Å": 0.04, "triplet_above_the_closed_shell_at_this_structure_and_k_point_eV": 3.56, "nearest_and_most_shifted_atoms": {"columns": "atom, x, y and z (Å from the defect's middle), Bader charge (e), and initial-state shift (eV; O 1s, Sb 3d and Si 2p) from its own site in the perfect crystal, or for one of the defect's own atoms from its reference", "rows": ["Sb1 0.000 0.000 0.000 +2.03 -4.89", "O2 1.785 0.625 0.577 -1.47 -1.68", "O3 -0.403 1.855 -0.556 -1.47 -1.69", "O4 0.789 -0.305 -1.900 -1.50 -2.36", "O5 -0.692 0.476 1.909 -1.50 -2.35", "Si6 1.505 -1.706 -2.083 +3.20 -1.42", "Si7 -2.271 0.473 2.045 +3.20 -1.47", "O8 -3.089 0.838 0.674 -1.62 -0.78", "Si9 2.746 0.207 1.776 +3.22 -1.14", "Si10 -1.195 2.482 -1.787 +3.22 -1.14", "O11 2.260 -2.276 -0.741 -1.62 -0.73", "O12 2.263 -1.173 2.479 -1.62 -0.83", "O13 -2.128 1.386 -2.535 -1.62 -0.81", "O14 -2.648 -2.361 -0.692 -1.62 -0.55", "O15 -0.700 -3.492 0.660 -1.63 -0.55", "O16 0.471 -2.884 -2.525 -1.63 -0.83"]}, "references": {"Sb_Si(+1)": "One Sb lies on a 4-fold site of Si, with 4 O at 1.85 to 1.86 Å."}, "primitive_cell_Å": ["4.9192 0.0000 0.0000", "-2.4596 4.2602 0.0000", "0.0000 0.0000 5.4160"], "supercell_matrix": [[-2, 1, 0], [-2, -3, 0], [2, 1, 2]], "nearest_image_Å": 13}, "run_times": ["r²SCAN relaxation in VASP, with core levels and a triplet's single point, 2 runs (144 atoms): 1,331 to 1,452 s each on 16 vCPUs (AMD EPYC).", "r²SCAN relaxation of the perfect cell in VASP, with core levels and Bader charges (144 atoms): 271 s on 16 vCPUs (Intel Xeon).", "r²SCAN single point in VASP, and its Bader charges in critic2, 3 runs (144 atoms): 191 to 299 s each on 16 vCPUs (AMD EPYC, Intel Xeon).", "r²SCAN single points without a core hole and with each, in VASP, from a semilocal warm-up, 3 runs (144 atoms): 248 to 504 s each on 16 vCPUs (AMD EPYC, Intel Xeon).", "HSE06 single point without a core hole, in VASP, from a semilocal warm-up, 3 runs (144 atoms): 608 to 1,414 s each on 16 vCPUs (AMD EPYC).", "HSE06 single point with a core hole, in VASP, from a semilocal warm-up, 5 runs (144 atoms): 835 to 1,468 s each on 16 vCPUs (AMD EPYC, Intel Xeon).", "PBEsol single points without a core hole and with each, in VASP, from a semilocal warm-up, 3 runs (144 atoms): 157 to 225 s each on 16 vCPUs (AMD EPYC, Intel Xeon).", "PBEsol single point without a core hole, in VASP, from a semilocal warm-up (144 atoms): 74 s on 16 vCPUs (Intel Xeon)."]}